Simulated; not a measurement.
{"formula": "RbGdMo2O8", "space_group": "P-3m1", "property": "refractive index and optical absorption", "method": {"name": "r²SCAN by independent particles, moved to HSE06's gap, without excitons, local fields, phonons or spin–orbit coupling", "program": "dft", "known_error": "We have no test on magnets, and in our tests on 54 other crystals with direct gaps over 1.2 eV, it missed the refractive index measured below the gap by 3% on average."}, "notes": ["In a magnet one shift for all transitions is crude, and those within an ion's own shell, which colour many such crystals, are missing. r²SCAN misplaces the f levels of Gd, so the transitions from or to them are unreliable.", "The onsets share the error of HSE06's gap. In our tests on 35 oxides of early transition metals to which it gave over 4 eV, HSE06's gap was always wider than the measured one, mostly an edge of absorption, by 1.0 eV on average.", "The remaining notes are on the crystal's structure and ground state.", "In a wide-gap oxide of Ti, V, Nb, Ta, Mo or W, the gap in r²SCAN is typically 0 to 15% below the measured edge of absorption, by our tests.", "r²SCAN can choose the wrong magnetic order, or give one to a crystal that really has none."], "caution": "The crystal's structure or ground state is in some doubt; see the notes after the results.", "values": {"refractive_index_at_long_wavelengths": 1.79, "electronic_permittivity": 3.2, "refractive_index_at_589_nm": 1.83, "refractive_index_at_589_nm_by_polarisation": {"across c": 1.81, "along c": 1.85}, "birefringence_at_long_wavelengths": 0.041, "birefringence_at_589_nm": 0.042, "abbe_number": 30, "onset_of_direct_absorption_at_1_per_μm_eV": 5.56, "onset_above_band_gap_eV": 0.05, "onset_of_direct_absorption_at_10_per_μm_eV": 5.77, "direct_absorption_at_589_nm_per_μm": 0, "efficiency_of_an_ideal_solar_cell_0.5_μm_thick_by_direct_absorption_percent": 0.0}, "structure": {"cell": {"a": 6.009, "c": 7.753}, "sites": [["Rb", "1a", 0, 0, 0], ["Gd", "1b", 0, 0, 0.5], ["Mo", "2d", "1/3", "2/3", 0.2418], ["O", "2d", "1/3", "2/3", 0.0198], ["O", "6i", 0.1714, 0.8286, 0.3163]], "relaxed_in": "r²SCAN", "starting_structure": "a calculated one from the Open Quantum Materials Database"}, "ground_state": {"method": "r²SCAN", "program": "dft", "energy_above_hull_meV_per_atom": 38, "magnetic_order": "ferromagnetic", "kind_of_order_is_decided_in_this_method": false}, "notes_on_the_results": {"notes": ["Every transition is moved up by 1.05 eV, which makes the least direct gap 5.54 eV, as in HSE06. The band gap in HSE06 is 5.51 eV, and without phonons nothing is absorbed between the two.", "The transition across r²SCAN's least direct gap, at Γ, is weak: its Kane energy 2|p|²/m is 0.87 eV, as a mean over polarisations (0.28 across c and 2.0 along c). Several states lie at each end, and the Kane energy is summed over those at one end. The first transition at that point whose mean Kane energy is 1 eV or more lies 0.06 eV higher.", "The polarisations' onsets lie close together: their spread, from where one reaches 1 per μm to where all do, is 0.03 eV.", "Up to 13 eV, the mean ε₂, smoothed by 0.1 eV, has peaks of 6.4 at 6.2 eV, 4.0 at 8.8 eV and 3.1 at 11.1 eV.", "The remaining notes are on the crystal's structure and ground state.", "The crystal lies 38 meV per atom above another structure of this formula, one from the Materials Project in space group Pbcn.", "The magnetic order is undecided, since the lowest states are too close to rank with confidence.", "The gap depends on the order: in r²SCAN and on the same k-points, another state, with opposed spins and no net moment, has a gap that is 0.06 eV wider."]}, "run_times": {"this_property": ["HSE06 single point with band energies (12 atoms, 18 k-points, bands at 2 k-points, spin-polarised): 33 s on 16 vCPUs (Intel Xeon).", "r²SCAN single point with independent-particle optics (12 atoms, 144 k-points, 124 bands, k·p interpolation between the k-points, spin-polarised): 1.9 min on 4 vCPUs (Intel Xeon).", "r²SCAN single point with independent-particle optics (12 atoms, 144 k-points, 1 k-point for the optics, 47 empty bands, spin-polarised): 77 s on 4 vCPUs (Intel Xeon).", "Together these used 21 vCPU-minutes."]}}